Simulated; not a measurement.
{"formula": "(NH4)2FeCl5·H2O", "space_group": "Pnma", "property": "Bader charges", "method": {"name": "r²SCAN+U+rVV10 (U = 2.5 eV on Fe), with Bader's analysis of the density", "program": "our DFT code", "known_error": "In our tests on over 100 crystals, our DFT code's and VASP's mean charges of an element differed by 0.01 e in the median, and by about 0.3 e at most, in perchlorates, where our DFT code's match a calculation with all the electrons."}, "notes": ["Sites are numbered by element in the order of the structure's list, and are given only where an element's atoms differ by 0.05 e or more.", "A Bader charge is not an oxidation state: in a salt it's usually smaller, and in an alloy it also counts how the atoms share the space.", "Our own script averages the atoms' charges, and gives any maximum of the density on a bond between two like atoms of a non-metal or metalloid to those atoms.", "The remaining notes are on the crystal's structure and ground state.", "In our tests on oxides, the gap in r²SCAN with a U missed measured ones by 0.5 eV on average, and was about as often too wide as too narrow.", "r²SCAN+U+rVV10 can choose the wrong magnetic order, or give one to a crystal that really has none."], "structure": {"cell": {"a": 13.308, "b": 9.951, "c": 6.861}, "sites": [["N", "8d", 0.1387, 0.0076, 0.1706], ["H", "8d", 0.0355, 0.6708, 0.5502], ["H", "8d", 0.1116, 0.581, 0.1144], ["H", "8d", 0.1013, 0.0877, 0.1094], ["H", "8d", 0.1289, 0.4913, 0.3189], ["H", "8d", 0.2142, 0.0163, 0.1423], ["Fe", "4c", 0.1259, 0.25, 0.6771], ["O", "4c", 0.5043, 0.25, 1.0184], ["Cl", "4c", 0.006, 0.25, 0.9532], ["Cl", "4c", 0.2366, 0.25, 0.4172], ["Cl", "4c", 0.2562, 0.25, 0.8988], ["Cl", "8d", 0.1092, 0.0093, 0.6674]], "relaxed_in": "r²SCAN+U+rVV10 (U = 2.5 eV on Fe)", "starting_structure": "a measured one from the Crystallography Open Database"}, "values": {"mean_charges_e": {"N": -1.14, "H": 0.52, "Fe": 1.74, "O": -1.24, "Cl": -0.68}, "charges_of_unlike_sites_e": {"H1": 0.62, "H2": 0.49, "H3": 0.49, "H4": 0.48, "H5": 0.49, "Cl1": -0.7, "Cl2": -0.65, "Cl3": -0.66, "Cl4": -0.69}, "mean_basin_volumes_Å3": {"N": 14.5, "H": 2.7, "Fe": 8.9, "O": 16.7, "Cl": 29.1}}, "ground_state": {"method": "r²SCAN+U+rVV10", "program": "our DFT code", "energy_above_hull_meV_per_atom": 0, "magnetic_order": "antiferromagnetic"}, "run_times": {"this_property": ["Our DFT code, r²SCAN+U+rVV10 single point with Bader charges (76 atoms, 54 k-points, spin-polarised): 4.3 min on 16 vCPUs (Intel Xeon)."]}}